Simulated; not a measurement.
{"formula": "Co2Rh3Pt3", "space_group": "Pmmm", "property": "orbital make-up of the electronic states", "method": {"name": "r²SCAN, with Löwdin's projections of the states", "program": "our DFT code", "known_error": "In our tests on 61 crystals, our DFT code and VASP agreed within 0.05 eV on a centre and 1 point on a share nine times in ten, but another choice of orbitals often changes a share by 10 to 60% of itself, and typically moves a centre by 0.1 eV, or by 0.3 for an early metal's d and 0.7 for a metal's p."}, "notes": ["Our DFT code projects the states on free atoms' orbitals, made orthogonal by Löwdin's method, and our own script averages over energy, so counts and shares are approximate.", "A shell's centre is the mean energy of the middle 80% of its filled states, over all its element's atoms, and its marks are the means around their 10% and 90% points. Its count includes its share of the bonds, so a formally empty shell has one too.", "Energies are from the Fermi level, and states are counted down to −12 eV. A shell may have gaps between its marks, so its centre is a mean and needn't be a level. Weight in a distant band can pull a mark far out, and the centre too.", "Densities of states are of both spins, and are converged to about 5%, except beside narrow peaks and in dips. Those at the Fermi level are averaged over about 0.1 eV, so beside a steep edge they take in its tail.", "The rest of the states lies in shells that aren't named, such as most elements' outer s, or in no orbital, as between the atoms. Most metals' empty p shells aren't projected on, so their neighbours' counts and shares take in part of that weight.", "These states are calculated without spin–orbit coupling, which would split Pt 5d.", "The remaining notes are on the crystal's structure and ground state.", "r²SCAN puts the magnetic metals Cr, Fe and Co too low in energy beside many of their compounds, so one that has been made can seem unstable, most of all where that element is among its competing phases.", "r²SCAN can give a metal moments that are too large, or that the real one lacks, and can choose the wrong order."], "structure": {"cell": {"a": 3.84, "b": 3.852, "c": 7.503}, "sites": [["Co", "2q", 0, 0, 0.2453], ["Rh", "1b", 0.5, 0, 0], ["Rh", "1d", 0.5, 0, 0.5], ["Rh", "1e", 0, 0.5, 0], ["Pt", "1g", 0, 0.5, 0.5], ["Pt", "2t", 0.5, 0.5, 0.2478]], "relaxed_in": "r²SCAN", "starting_structure": "a calculated one from the Alexandria database"}, "values": {"filled_shells": {"Co 3d": {"electrons_per_atom": 7.5, "centre_eV": -2.97, "lower_mark_eV": -5.2, "upper_mark_eV": -0.8}, "Rh 4d": {"electrons_per_atom": 8.3, "centre_eV": -2.88, "lower_mark_eV": -5.7, "upper_mark_eV": -0.7}, "Pt 5d": {"electrons_per_atom": 8.9, "centre_eV": -3.82, "lower_mark_eV": -6.1, "upper_mark_eV": -1.1}}, "states_at_the_fermi_level_per_eV_per_atom": 0.85, "mean_states_per_eV_per_atom_in_ranges_from_the_fermi_level": {"−1.5 to 0 eV": 1.28, "−0.3 to 0 eV": 0.83, "0 to 0.3 eV": 0.94, "0 to 1.5 eV": 0.93}, "shares_at_the_fermi_level_percent": {"Rh 4d": 42, "Pt 5d": 26, "Co 3d": 23, "the rest": 9}, "states_at_the_fermi_level_per_eV_per_atom_of_its_element": {"Co 3d": 0.78, "Rh 4d": 0.95, "Pt 5d": 0.58}}, "ground_state": {"method": "r²SCAN", "program": "our DFT code", "energy_above_hull_meV_per_atom": 11, "magnetic_order": "ferromagnetic"}, "notes_on_the_results": {"notes": ["Within 1.5 eV of the Fermi level the density of states, per eV and atom and averaged over about 0.1 eV, is highest (1.71) at −1.25 eV. Within 1.5 eV of the Fermi level it is lowest (0.37) at the upper end of that range."]}, "run_times": {"this_property": ["Our DFT code, r²SCAN single point with density of states (8 atoms, 405 k-points, 2,601-point k-mesh for the density of states, spin-polarised): 54 s on 16 vCPUs (AMD EPYC)."]}}